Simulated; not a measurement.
{"formula": "Cs6AuH2Br3", "space_group": "C2/m", "property": "orbital make-up of the electronic states", "method": {"name": "r²SCAN+rVV10, with Löwdin's projections of the states", "program": "our DFT code", "known_error": "In our tests on 61 crystals, our DFT code and VASP agreed within 0.05 eV on a centre and 1 point on a share nine times in ten, but another choice of orbitals often changes a share by 10 to 60% of itself, and typically moves a centre by 0.1 eV, or by 0.3 for an early metal's d and 0.7 for a metal's p."}, "notes": ["Our DFT code projects the states on free atoms' orbitals, made orthogonal by Löwdin's method, and our own script averages over energy, so counts and shares are approximate.", "A shell's centre is the mean energy of the middle 80% of its filled states, over all its element's atoms, and its marks are the means around their 10% and 90% points. Its count includes its share of the bonds, so a formally empty shell has one too.", "Energies are from the valence-band top, and states are counted down to −12 eV, or −17 for Cs 5p and Br 4p. A shell may have gaps between its marks, so its centre is a mean and needn't be a level. Weight in a distant band can pull a mark far out, and the centre too.", "The shares of the highest filled and the lowest empty state are means over any states that are degenerate with them. Those within 0.3 eV can differ, since a flatter band nearby can outweigh that state.", "The empty d shell of Cs isn't projected on, so the other atoms' shares take in part of that weight.", "These states are calculated without spin–orbit coupling, which would split Au 5d, Br 4p and Cs 5p.", "The remaining notes are on the crystal's structure and ground state.", "In our tests on compounds of Rh, Ir, Pd, Pt or Au with oxygen or a halogen, the gap in r²SCAN+rVV10 was typically 30 to 50% narrower than HSE06's, which may itself be too wide."], "caution": "Some of these results are doubtful; see the notes after them.", "values": {"filled_shells": {"Cs 5p": {"electrons_per_atom": 6.0, "centre_eV": -8.01, "lower_mark_eV": -8.2, "upper_mark_eV": -7.8}, "Au 5d": {"electrons_per_atom": 10.0, "centre_eV": -1.88, "lower_mark_eV": -2.1, "upper_mark_eV": -1.7}, "H 1s": {"electrons_per_atom": 1.6, "centre_eV": -0.07, "lower_mark_eV": -0.2, "upper_mark_eV": 0.0}, "Br 4p": {"electrons_per_atom": 5.8, "centre_eV": -2.01, "lower_mark_eV": -2.2, "upper_mark_eV": -1.8}}, "shares_within_0.3_eV_of_the_valence_band_top_percent": {"H 1s": 79, "Br 4p": 2, "the rest": 19}, "shares_within_0.3_eV_of_the_conduction_band_bottom_percent": {"Br 4p": 2, "H 1s": 1, "the rest": 97}, "shares_of_the_highest_filled_state_percent": {"H 1s": 85, "Br 4p": 2, "the rest": 13}, "shares_of_the_lowest_empty_state_percent": {"the rest": 100}}, "structure": {"cell": {"a": 21.368, "b": 4.906, "c": 9.865, "beta": 103.54}, "sites": [["Cs", "4i", 0.1689, 0, 0.1076], ["Cs", "4i", 0.1736, 0, 0.569], ["Cs", "4i", 0.4874, 0, 0.7444], ["Au", "2a", 0, 0, 0], ["H", "4i", 0.3286, 0, 0.6589], ["Br", "2c", 0, 0, 0.5], ["Br", "4i", 0.3388, 0, 0.167]], "relaxed_in": "r²SCAN+rVV10", "starting_structure": "a calculated one from the Alexandria database"}, "ground_state": {"method": "r²SCAN+rVV10", "program": "our DFT code", "energy_above_hull_meV_per_atom": 62, "magnetic_order": "none"}, "notes_on_the_results": {"notes": ["The highest energy at which Cs 5p holds most of the states is −7.76 eV, and the next band begins 5.35 eV above that.", "The rest of the states lies in shells that aren't named, such as most elements' outer s, or in no orbital, as between the atoms. At the conduction-band bottom it is so large that the named shells are a poor description. Most metals' empty p shells aren't projected on, so their neighbours' counts and shares take in part of that weight."]}, "run_times": {"this_property": ["Our DFT code, r²SCAN+rVV10 single point with density of states (12 atoms, 108 k-points, 864-point k-mesh for the density of states): 49 s on 16 vCPUs (AMD EPYC)."]}}